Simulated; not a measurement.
{"formula": "Y3InS6", "space_group": "Pnnm", "property": "orbital make-up of the electronic states", "method": {"name": "r²SCAN, with Löwdin's projections of the states", "program": "our DFT code", "known_error": "In our tests on 61 crystals, our DFT code and VASP agreed within 0.05 eV on a centre and 1 point on a share nine times in ten, but another choice of orbitals often changes a share by 10 to 60% of itself, and typically moves a centre by 0.1 eV, or by 0.3 for an early metal's d and 0.7 for a metal's p."}, "notes": ["Our DFT code projects the states on free atoms' orbitals, made orthogonal by Löwdin's method, and our own script averages over energy, so counts and shares are approximate.", "A shell's centre is the mean energy of the middle 80% of its filled states, over all its element's atoms, and its marks are the means around their 10% and 90% points. Its count includes its share of the bonds, so a formally empty shell has one too.", "Energies are from the valence-band top, and states are counted down to −17 eV. A shell may have gaps between its marks, so its centre is a mean and needn't be a level. Weight in a distant band can pull a mark far out, and the centre too.", "The shares of the highest filled and the lowest empty state are means over any states that are degenerate with them. Those within 0.3 eV can differ, since a flatter band nearby can outweigh that state.", "The rest of the states lies in shells that aren't named, such as most elements' outer s, or in no orbital, as between the atoms. Most metals' empty p shells aren't projected on, so their neighbours' counts and shares take in part of that weight.", "The d shell of Y is wide enough to take in part of the neighbours' states, so its weight in the filled states can be too high.", "These states are calculated without spin–orbit coupling, which would split In 5p.", "The remaining notes are on the crystal's structure and ground state.", "The gap in r²SCAN is typically 20 to 30% too narrow, by our tests."], "values": {"filled_shells": {"Y 4d": {"electrons_per_atom": 1.7, "centre_eV": null, "lower_mark_eV": null, "upper_mark_eV": -1.1}, "In 5s": {"electrons_per_atom": 0.9, "centre_eV": -6.26, "lower_mark_eV": -12.8, "upper_mark_eV": -2.8}, "In 5p": {"electrons_per_atom": 1.6, "centre_eV": null, "lower_mark_eV": null, "upper_mark_eV": -1.6}, "S 3p": {"electrons_per_atom": 4.7, "centre_eV": -2.29, "lower_mark_eV": -4.2, "upper_mark_eV": -0.7}}, "shares_within_0.3_eV_of_the_valence_band_top_percent": {"S 3p": 91, "Y 4d": 4, "In 5p": 1, "the rest": 3}, "shares_within_0.3_eV_of_the_conduction_band_bottom_percent": {"Y 4d": 81, "S 3p": 10, "In 5s": 1, "the rest": 7}, "shares_of_the_highest_filled_state_percent": {"S 3p": 94, "Y 4d": 3, "the rest": 3}, "shares_of_the_lowest_empty_state_percent": {"Y 4d": 83, "S 3p": 8, "In 5s": 1, "the rest": 8}}, "structure": {"cell": {"a": 13.511, "b": 16.473, "c": 3.847}, "sites": [["Y", "4g", 0.2486, 0.1073, 0], ["Y", "4g", 0.3105, 0.8543, 0], ["Y", "4g", 0.4611, 0.2757, 0], ["In", "2a", 0, 0, 0], ["In", "2c", 0, 0.5, 0], ["S", "4g", 0.1116, 0.8824, 0], ["S", "4g", 0.1126, 0.2539, 0], ["S", "4g", 0.1821, 0.7129, 0], ["S", "4g", 0.1919, 0.4796, 0], ["S", "4g", 0.404, 0.5862, 0], ["S", "4g", 0.4805, 0.1047, 0]], "relaxed_in": "r²SCAN", "starting_structure": "a calculated one from the Materials Project"}, "ground_state": {"method": "r²SCAN", "program": "our DFT code", "energy_above_hull_meV_per_atom": 12, "magnetic_order": "none"}, "notes_on_the_results": {"notes": ["Part of Y 4d lies far down, among the s bands, which pull its lower mark down to −11.8 eV, and can pull its centre too, which comes out at −3.55 eV, so neither is given as a value.", "Part of In 5p lies far down, among the s bands, which pull its lower mark down to −12.5 eV, and can pull its centre too, which comes out at −6.33 eV, so neither is given as a value.", "The remaining notes are on the crystal's structure and ground state.", "The crystal's relaxation began in space group P2_12_12 with 40 atoms in the primitive cell, and ended within 0.03 Å of the higher symmetry of space group Pnnm."]}, "run_times": {"this_property": ["Our DFT code, r²SCAN single point with density of states (40 atoms, 63 k-points, 240-point k-mesh for the density of states): 5.2 min on 16 vCPUs (AMD EPYC)."]}}